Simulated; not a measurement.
{"formula": "Ca4BiPO", "space_group": "I4mm", "property": "band gap under pressure", "method": {"name": "r²SCAN, from cells of slightly less and more volume with the shape and atoms relaxed, at 0 K", "program": "dft", "known_error": "In our tests of r²SCAN on nine mostly stiff crystals without moments, the gap's dE/d ln V was on average 1.0 eV from the measured one and its dE/dP 7 meV per GPa, though a soft crystal's error per GPa can be many times that."}, "notes": ["The slopes leave out spin–orbit coupling, which can change them.", "The remaining notes are on the crystal's structure and ground state.", "Without spin–orbit coupling, the gap in r²SCAN of a compound of Pb, Bi or Po can be far wider than the real one, as it is in PbTe and Bi₂Te₃.", "With spin–orbit coupling a gap in r²SCAN is usually too narrow, so it needn't be nearer the real one than the gap without."], "caution": "Some of these results are doubtful; see the notes after them.", "values": {"gap_slope_with_pressure_meV_per_GPa": -21.8, "gap_slope_with_log_volume_eV": 1.15, "least_direct_gap_slope_with_log_volume_eV": 0.84, "hydrostatic_bulk_modulus_GPa": 52.6}, "structure": {"cell": {"a": 4.585, "c": 16.238}, "sites": [["Ca", "2a", 0, 0, 0], ["Ca", "2a", 0, 0, 0.3528], ["Ca", "4b", 0, 0.5, 0.1549], ["Bi", "2a", 0, 0, 0.8031], ["P", "2a", 0, 0, 0.5308], ["O", "2a", 0, 0, 0.1409]], "relaxed_in": "r²SCAN", "starting_structure": "a calculated one from the Open Quantum Materials Database"}, "ground_state": {"method": "r²SCAN", "program": "dft", "energy_above_hull_meV_per_atom": 7, "band_gap_eV": 1.44, "band_gap_with_spin_orbit_eV": 1.01, "magnetic_order": "none"}, "notes_on_the_results": {"notes": ["With 2% less and more volume (steps of 0.02 in ln V), and the shape and atoms relaxed, the pressure changes by +1.10 and −1.01 GPa, which is a bulk modulus of 52.6 GPa. Each 1% of volume changes a by 0.30% and c by 0.39%.", "The r²SCAN gap changes by −24 meV when squeezed and by +22 meV when stretched, so dE/d ln V is 1.15 eV and dE/dP is −21.8 meV per GPa.", "The least direct gap changes by −18 meV when squeezed and by +16 meV when stretched, so its dE/d ln V is 0.84 eV and its dE/dP is −16.0 meV per GPa.", "A slope of under 1 eV in the volume is within the method's error, so even its sign is unsure."]}, "run_times": {"this_property": ["r²SCAN relaxation in a fixed cell, 5 runs (7 atoms, 243 k-points): from 19 s (2 steps) to 40 s (3 steps) on 4 vCPUs (AMD EPYC), summing to 2.6 min.", "r²SCAN single point with band energies, 3 runs (7 atoms, 75 k-points): from 10 s (bands at 27 k-points) to 14 s (bands at 40 k-points) on 4 vCPUs (AMD EPYC), summing to 36 s.", "Together these used 13 vCPU-minutes."]}}